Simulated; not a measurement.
{"formula": "NpOAt", "space_group": "P4/nmm", "property": "Mössbauer parameters", "of": {"nucleus": "237Np"}, "method": {"name": "r²SCAN+rVV10", "program": "dft", "known_error": "In our tests its isomer shifts missed 6 measured ones by 6 mm/s on average, of a range of 92."}, "notes": ["The parameters are for atoms at rest. They are calculated with harder PAW data than usual. Velocities are for the γ ray of 59.54 keV. The coupling is eQVzz, for the ground level's tabulated quadrupole moment Q of +3886 mb (Stone, IAEA, INDC(NDS)-0833, 2021).", "The isomer shift is against NpAl₂, from the density at the nucleus by a straight line that is fitted to the measured shifts of 6 sites. So few sites, of which only one is in a metal, make the known error itself unsure. The one of Np(VI) was missed by 16 mm/s when it was left out of the fit. We haven't compared this nucleus's calculated couplings with measured ones.", "Spin–orbit coupling is left out, which can move the gradients at and beside Np and At. In our tests it moved some heavy elements' by next to nothing, and Bi's in Bi₂Se₃ by over half.", "The gradients are those of the magnetic state, whose order, uneven filling of the orbitals or slight distortion can give a site a gradient or an asymmetry that the structure's symmetry forbids.", "The remaining notes are on the crystal's structure and ground state.", "Nearly all the compounds of At from which the hull is built are copies of like elements' compounds, so a missing competing phase is likelier than usual.", "Spin–orbit coupling, left out unless a result names it, is strong in At. In our r²SCAN tests it raised four astatides' formation energies by 0.2 eV per At atom, lowered KAtF₄'s by as much, and narrowed the astatides' gaps by up to 0.9 eV.", "A partly filled 5f shell has several states in r²SCAN, and a calculation can end in one that is up to 0.1 eV per atom above the lowest, with another gap and another ranking of the magnetic orders.", "The ground state's moments on neptunium are the spins alone, without the orbital moments that spin–orbit coupling brings. The real moments on neptunium, and their order, may be quite different, or they may vanish.", "r²SCAN puts the filled 5f levels of neptunium too high and the empty ones too low, so the real gap may be much wider than r²SCAN's.", "With spin–orbit coupling a gap in r²SCAN+rVV10 is usually too narrow, so it needn't be nearer the real one than the gap without.", "r²SCAN+rVV10 can choose the wrong magnetic order, or give one to a crystal that really has none."], "caution": "The crystal's structure or ground state is in some doubt; see the notes after the results.", "structure": {"origin_choice": 2, "cell": {"a": 4.12, "c": 9.238}, "sites": [["Np", "2c", 0.25, 0.25, 0.1194], ["O", "2a", 0.75, 0.25, 0], ["At", "2c", 0.25, 0.25, 0.6729]], "relaxed_in": "r²SCAN+rVV10", "starting_structure": "a guess, made by putting other elements into another crystal's structure, with its cell estimated from like compounds, by learned potentials and a fit to DFT's volumes"}, "values": {"sites": {"Np": {"isomer_shift_mm_per_s": 26, "quadrupole_coupling_mm_per_s": null}}}, "ground_state": {"method": "r²SCAN+rVV10", "program": "dft", "energy_above_hull_meV_per_atom": 0, "magnetic_order": "antiferromagnetic", "kind_of_order_is_decided_in_this_method": false}, "notes_on_the_results": {"notes": ["At Np the calculation gives a quadrupole coupling eQVzz of +74.88 mm/s, from Vzz = +38.3 along c and η = 0.02, with Vzz in 10²¹ V/m².", "No quadrupole coupling is given as a value, since the f shell may be partly filled, and this calculation can't be relied on for which of its orbitals are filled.", "No hyperfine field is given, since at Np it usually comes mostly from the 5f electrons' orbital moment, which needs spin–orbit coupling.", "The remaining notes are on the crystal's structure and ground state.", "The magnetic order is undecided, since the states that were compared may fill their orbitals differently.", "Relaxing the crystal in its magnetic order failed or led to another order, so its structure is not its own minimum.", "An earlier run with moments ended about 12 meV per atom below the ground state that is given, in a state of the electrons that the final runs didn't find again. So the crystal's energy is probably too high by about that, and the differences between its magnetic orders are in doubt."]}, "run_times": {"this_property": ["r²SCAN+rVV10 single point with electric field gradients (12 atoms, 126 k-points, spin-polarised, 800 eV cutoff): 2.3 min on 16 vCPUs (Intel Xeon)."]}}